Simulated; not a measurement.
{"formula": "Hf3Ni2Si4", "space_group": "C2/m", "property": "relaxed structure and formation energy", "method": {"name": "r²SCAN", "program": "dft", "known_error": "On alloys and other crystals with few anions or none in our tests, it missed measured formation enthalpies by 0.05 eV per atom and volumes by 1.5% on average. Its competing phases and elements may have used any of our builds. Put on one zero, their energies agreed within 0.13 meV per atom in nine of ten, but about one magnetic run in fifty ended in another state."}, "notes": ["A learned potential took the relaxation's first steps, and DFT finished it. No distortion of lower symmetry was looked for, except any that an order of spins or orbitals brings, so the crystal may be unstable against one.", "The values with spin–orbit coupling rest on a further run, with no atom moved. All the others leave it out.", "The hull is built from a list of measured and predicted phases of these elements, in the same method. Most of those were relaxed by a learned potential and then loosely by DFT, which in a few left the potential's cell as it was.", "In our tests the cohesive energies of 22 transition metals missed by 0.4 eV per atom on average, and a compound carries its elements' errors in proportion.", "The states at the Fermi level are averaged over about 0.1 eV.", "A label such as Hf1 counts that element's sites, in the structure's order.", "The formation energy is relative to hcp Hf, ferromagnetic fcc Ni and diamond Si.", "Our list of phases has no other structure of this formula, so none was compared."], "structure": {"cell": {"a": 9.555, "b": 3.907, "c": 7.592, "beta": 109.04}, "sites": [["Hf", "2a", 0, 0, 0], ["Hf", "4i", 0.3702, 0, 0.3068], ["Ni", "4i", 0.3331, 0, 0.6699], ["Si", "4i", 0.0957, 0, 0.4173], ["Si", "4i", 0.28, 0, 0.9314]], "relaxed_in": "r²SCAN", "before_relaxation": {"source": "a calculated one from the Alexandria database", "space_group": "C2/m", "cell": {"a": 9.61, "b": 3.934, "c": 7.642, "beta": 109.19}, "sites": [["Hf", "2a", 0, 0, 0], ["Hf", "4i", 0.3695, 0, 0.3072], ["Ni", "4i", 0.3342, 0, 0.6707], ["Si", "4i", 0.0943, 0, 0.417], ["Si", "4i", 0.2803, 0, 0.932]]}}, "values": {"formation_energy_eV_per_atom": -0.795, "energy_above_hull_meV_per_atom": 26, "cohesive_energy_eV_per_atom": 6.02, "band_gap_eV": 0.0, "states_at_fermi_level_per_eV_per_atom": 0.31, "unenhanced_sommerfeld_coefficient_mJ_per_K2_per_mol_of_atoms": 0.74, "density_g_per_cm3": 9.49, "volume_Å3_per_atom": 14.88, "magnetic_order": "none", "formation_energy_with_spin_orbit_eV_per_atom": -0.793, "band_gap_with_spin_orbit_eV": 0.0, "states_at_fermi_level_with_spin_orbit_per_eV_per_atom": 0.32, "dimensions_of_bonding": 3, "is_polar": false, "nearest_neighbours_Å": {"Ni–Si": 2.2, "Hf–Si": 2.69}, "neighbours": {"Hf1": "8 Si (4 at 2.79, 2 at 2.89 and 2 at 3.00 Å), 4 Ni at 3.17 Å and 6 Hf (2 at 3.54 and 4 at 3.56 Å)", "Hf2": "8 Si at 2.69 to 3.00 Å, 4 Ni (1 at 2.78, 2 at 2.80 and 1 at 2.89 Å) and 4 Hf (1 at 3.16, 1 at 3.54 and 2 at 3.56 Å)", "Ni": "4 Si (1 at 2.20, 2 at 2.24 and 1 at 2.45 Å) and 6 Hf at 2.78 to 3.17 Å", "Si1": "3 Ni (2 at 2.24 and 1 at 2.45 Å), 1 Si at 2.53 Å and 6 Hf (2 at 2.80, 2 at 2.83 and 2 at 3.00 Å)", "Si2": "1 Ni at 2.20 Å, 2 Si at 2.37 Å and 6 Hf at 2.69 to 2.89 Å"}, "shortest_distances_of_other_pairs_Å": {"Ni–Ni": 3.21}, "lowest_mixture_of_other_formulas": [{"formula": "Hf2Ni3Si4", "space_group": "Cmce", "share_of_atoms": 0.4, "formation_energy_eV_per_atom": -0.758, "structure_is_from": "the Materials Project"}, {"formula": "HfSi", "space_group": "Pnma", "share_of_atoms": 0.356, "formation_energy_eV_per_atom": -0.857, "structure_is_from": "the Materials Project"}, {"formula": "Hf3Ni4Si4", "space_group": "Immm", "share_of_atoms": 0.244, "formation_energy_eV_per_atom": -0.873, "structure_is_by_analogy": true}], "energy_above_that_mixture_meV_per_atom": 26}, "notes_on_the_results": {"notes": ["The relaxed crystal is itself among the listed phases, one from Alexandria.", "No lower state came from starting with parallel or opposed spins."]}, "run_times": {"relaxation_and_ground_state": ["The learned potential PET-OMat, first guess at the structure, which DFT may not use (9 atoms): 9 s on 4 vCPUs (AMD EPYC).", "r²SCAN single point, 8 runs (9 atoms): from 11 s (240 k-points, light settings) to 30 s (240 k-points, spin-polarised, light settings) on 4 vCPUs (AMD EPYC), summing to 2.4 min.", "r²SCAN single point, 5 runs: from 9 s (9 atoms, 768 k-points) to 21 s (18 atoms, 120 k-points, spin-polarised, light settings) on 16 vCPUs, summing to 73 s.", "r²SCAN relaxation (9 atoms, 288 k-points, 5 steps): 11 s on 16 vCPUs (AMD EPYC).", "r²SCAN single point with band energies (9 atoms, 384 k-points, bands at 467 k-points): 12 s on 16 vCPUs (AMD EPYC).", "r²SCAN single point with density of states (9 atoms, 162 k-points, 1,296-point k-mesh for the density of states): 11 s on 16 vCPUs (AMD EPYC).", "r²SCAN+SOC single point with density of states (9 atoms, 162 k-points, 1,296-point k-mesh for the density of states): 45 s on 16 vCPUs (AMD EPYC).", "Together these used 51 vCPU-minutes."]}}